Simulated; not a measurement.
{"series": "Selective deposition: a molecule's loss from a layer of AcOH [acetic acid] on amorphous Ta₂O₅ with 4.7 OH per nm², by each co-reactant", "what_changes": "the co-reactant", "about": "These values are gathered from the members' own records, and the series may have further members that aren't given here. A pair of members is compared in the methods that have both. The methods disagree on it if two put it in opposite orders, each by more than any stated margin, and it's otherwise too close to tell if one is within that margin. Signs are counted likewise. A percentage is null where the mean size is within the margin. Agreement between methods doesn't show that they're right.", "quantities": [{"quantity": "the energy of the fastest reaction's top, from the reactants, in eV", "methods_and_checks": ["Each member is the first loss from one small, full layer, of a molecule from its better-held half (or of the nearest pairs, for a disulfide). A molecule's going back as it came is left out of the losses by heat. Which sorts were searched depends on what lies near those molecules, such as a proton of the face's, so a difference between members may be their packings' doing. A lower path, or another reaction altogether, may exist. Plane-wave PAW DFT on slabs in the DFT code. Learned potentials proposed the structures, r²SCAN+rVV10 converged them, and any other method is a single point on those. Energies have no zero-point terms. The fastest of the searched reactions is taken for each member, by transition-state theory at 250 °C and 10 Pa, so its sort can change along the series. No rate can exceed the gas's collisions with a site. A star marks what is bound to the surface, and an amorphous face is one small patch, whose sites may not be typical. A product can fall back until its by-product leaves, or until a further step uses it up, which is assumed to take a second. An H atom that splits off an arriving molecule on a metal is assumed not to return. This method's transition states missed our check against measurements: r²SCAN+rVV10 put 18 of 19, mostly of small molecules on silicon and metals, lower against the gas than experiments do, and was off by 0.38 eV on average (76% of their mean size, or 3.7 decades in a rate at 250 °C), and rev-vdW-DF2 by 0.30 eV (59%). A second check judged r²SCAN+rVV10's mean errors by pass marks that we fixed beforehand. Its measurements are mostly of small molecules, and its desorptions mostly of weakly bound ones, near 200 K. The 55 free-energy barriers to desorption from metals were 22% off, mostly too high, which passes, but is no better than guessing one value for all (rev-vdW-DF2 was 30% off, mostly too low, and misses). Without Au and Ag r²SCAN+rVV10's error is 32%, which would miss. The 31 on bare oxides and graphite were 18% off, which passes (rev-vdW-DF2 was 29% off, and misses). The 20 prefactors of desorption were 1.5 decades off, mostly too high, which only just passes, but is no better than guessing one value for all. The 16 free-energy barriers to a first reaction on metals were 26% off, mostly too low, which misses (rev-vdW-DF2 was 26% off, mostly too low, and misses). The 14 free-energy barriers to a layer's decomposition on metals were 51% off, mostly too high, which misses, and is no better than guessing one value for all (rev-vdW-DF2 was 50% off, and misses). The worst was four times too high, in a perfect layer that left its fragments no free site, and 3 more layers gave no value. The 10 chances that a precursor reacts at a collision were 4.2 decades off, too high in 8, which misses, and is no better than guessing one value for all (rev-vdW-DF2 was 4.0 decades off, too high in 8, and misses). About half of those references are our estimates from the dose that saturates a face, whereas the calculation is for its best site. The 12 chances that H₂ or CH₄ reacts at a collision with a metal were 1.6 decades off, too high in 12, which passes (rev-vdW-DF2 was 1.0 decades off, too high in 10, and passes). The 43 full layers' densities were 27% off, which misses. On metals the outcome was right for 42 of 43 molecules that react on heating, and 18 of 27 that leave whole, which misses. Another 5 of its slowest cases hadn't ended. No rate was checked for a precursor of Mo, Ru or Hf, on a native oxide, or for any precursor on a layer. These are calculated steps on ideal slabs, and no forecast of whether or where a film grows, even where the methods agree. A rule that we built on such steps called 22 of 50 published cases of selective deposition rightly (44%), where always saying “no selectivity” gets 25."], "members": [{"member": "H₂ [hydrogen]", "note": "C₂H₃O₂* + H₂ → AcOH + H*. In r²SCAN+rVV10 its products lie 0.62 eV above that top, which can matter more to its rate. The face has rearranged under the bound molecule, in that 1 of its Ta–O bonds parted. The binding includes that, and no barrier to it was searched for. The layer is crowded, in that its weakest molecule gains up to 0.5 eV less than a lone one in r²SCAN+rVV10. Any one molecule's loss can relieve that, so a fast loss may only thin the layer.", "r²SCAN+rVV10": 1.13, "rev-vdW-DF2": 1.13, "optB88-vdW": 1.14, "HSE06-D3(BJ)": 1.06, "ωB97M-V": 1.28}, {"member": "H₂O [water]", "note": "C₂H₃O₂* + H₂O → AcOH + OH*. Bonds changed as its surface was relaxed, so that may differ from its description. In r²SCAN+rVV10 its products lie 0.89 eV above that top, which can matter more to its rate. The face has rearranged under the bound molecule, in that 2 of its Ta–O bonds parted. The binding includes that, and no barrier to it was searched for. The layer is crowded, in that its weakest molecule gains up to 0.5 eV less than a lone one in r²SCAN+rVV10. Any one molecule's loss can relieve that, so a fast loss may only thin the layer. ", "r²SCAN+rVV10": -0.67, "rev-vdW-DF2": -0.55, "optB88-vdW": -0.61, "HSE06-D3(BJ)": -0.6, "ωB97M-V": -0.57}], "agreement": {"margin": 0.03, "all methods": {"on_each_member's_sign": {"agree": 2, "disagree": 0}, "on_each_pair's_order": {"agree": 1, "disagree": 0}}, "rev-vdW-DF2 against r²SCAN+rVV10": {"on_each_member's_sign": {"agree": 2, "disagree": 0}, "on_each_pair's_order": {"agree": 1, "disagree": 0}, "mean_difference": 0.06, "mean_absolute_difference_as_percent_of_the_mean_size": 6.7, "mean_absolute_difference_in_changes_between_members_as_percent_of_their_mean_size": 6.7}, "optB88-vdW against r²SCAN+rVV10": {"on_each_member's_sign": {"agree": 2, "disagree": 0}, "on_each_pair's_order": {"agree": 1, "disagree": 0}, "mean_difference": 0.035, "mean_absolute_difference_as_percent_of_the_mean_size": 3.9, "mean_absolute_difference_in_changes_between_members_as_percent_of_their_mean_size": 2.8}, "HSE06-D3(BJ) against r²SCAN+rVV10": {"on_each_member's_sign": {"agree": 2, "disagree": 0}, "on_each_pair's_order": {"agree": 1, "disagree": 0}, "mean_difference": 0.0, "mean_absolute_difference_as_percent_of_the_mean_size": 7.8, "mean_absolute_difference_in_changes_between_members_as_percent_of_their_mean_size": 7.8}, "ωB97M-V against r²SCAN+rVV10": {"on_each_member's_sign": {"agree": 2, "disagree": 0}, "on_each_pair's_order": {"agree": 1, "disagree": 0}, "mean_difference": 0.125, "mean_absolute_difference_as_percent_of_the_mean_size": 13.9, "mean_absolute_difference_in_changes_between_members_as_percent_of_their_mean_size": 2.8}}}, {"quantity": "the fastest reaction's barrier from the bound molecule, in eV", "methods_and_checks": ["Each member is the first loss from one small, full layer, of a molecule from its better-held half (or of the nearest pairs, for a disulfide). A molecule's going back as it came is left out of the losses by heat. Which sorts were searched depends on what lies near those molecules, such as a proton of the face's, so a difference between members may be their packings' doing. A lower path, or another reaction altogether, may exist. Plane-wave PAW DFT on slabs in the DFT code. Learned potentials proposed the structures, r²SCAN+rVV10 converged them, and any other method is a single point on those. Energies have no zero-point terms. The fastest of the searched reactions is taken for each member, by transition-state theory at 250 °C and 10 Pa, so its sort can change along the series. No rate can exceed the gas's collisions with a site. A star marks what is bound to the surface, and an amorphous face is one small patch, whose sites may not be typical. A product can fall back until its by-product leaves, or until a further step uses it up, which is assumed to take a second. An H atom that splits off an arriving molecule on a metal is assumed not to return. This method's transition states missed our check against measurements: r²SCAN+rVV10 put 18 of 19, mostly of small molecules on silicon and metals, lower against the gas than experiments do, and was off by 0.38 eV on average (76% of their mean size, or 3.7 decades in a rate at 250 °C), and rev-vdW-DF2 by 0.30 eV (59%). A second check judged r²SCAN+rVV10's mean errors by pass marks that we fixed beforehand. Its measurements are mostly of small molecules, and its desorptions mostly of weakly bound ones, near 200 K. The 55 free-energy barriers to desorption from metals were 22% off, mostly too high, which passes, but is no better than guessing one value for all (rev-vdW-DF2 was 30% off, mostly too low, and misses). Without Au and Ag r²SCAN+rVV10's error is 32%, which would miss. The 31 on bare oxides and graphite were 18% off, which passes (rev-vdW-DF2 was 29% off, and misses). The 20 prefactors of desorption were 1.5 decades off, mostly too high, which only just passes, but is no better than guessing one value for all. The 16 free-energy barriers to a first reaction on metals were 26% off, mostly too low, which misses (rev-vdW-DF2 was 26% off, mostly too low, and misses). The 14 free-energy barriers to a layer's decomposition on metals were 51% off, mostly too high, which misses, and is no better than guessing one value for all (rev-vdW-DF2 was 50% off, and misses). The worst was four times too high, in a perfect layer that left its fragments no free site, and 3 more layers gave no value. The 10 chances that a precursor reacts at a collision were 4.2 decades off, too high in 8, which misses, and is no better than guessing one value for all (rev-vdW-DF2 was 4.0 decades off, too high in 8, and misses). About half of those references are our estimates from the dose that saturates a face, whereas the calculation is for its best site. The 12 chances that H₂ or CH₄ reacts at a collision with a metal were 1.6 decades off, too high in 12, which passes (rev-vdW-DF2 was 1.0 decades off, too high in 10, and passes). The 43 full layers' densities were 27% off, which misses. On metals the outcome was right for 42 of 43 molecules that react on heating, and 18 of 27 that leave whole, which misses. Another 5 of its slowest cases hadn't ended. No rate was checked for a precursor of Mo, Ru or Hf, on a native oxide, or for any precursor on a layer. These are calculated steps on ideal slabs, and no forecast of whether or where a film grows, even where the methods agree. A rule that we built on such steps called 22 of 50 published cases of selective deposition rightly (44%), where always saying “no selectivity” gets 25."], "members": [{"member": "H₂ [hydrogen]", "note": "C₂H₃O₂* + H₂ → AcOH + H*. In r²SCAN+rVV10 its products lie 0.62 eV above that top, which can matter more to its rate. The face has rearranged under the bound molecule, in that 1 of its Ta–O bonds parted. The binding includes that, and no barrier to it was searched for. The layer is crowded, in that its weakest molecule gains up to 0.5 eV less than a lone one in r²SCAN+rVV10. Any one molecule's loss can relieve that, so a fast loss may only thin the layer.", "r²SCAN+rVV10": 1.22, "rev-vdW-DF2": 1.25, "optB88-vdW": 1.32, "HSE06-D3(BJ)": 1.3, "ωB97M-V": 1.41}, {"member": "H₂O [water]", "note": "C₂H₃O₂* + H₂O → AcOH + OH*. Bonds changed as its surface was relaxed, so that may differ from its description. In r²SCAN+rVV10 its products lie 0.89 eV above that top, which can matter more to its rate. The face has rearranged under the bound molecule, in that 2 of its Ta–O bonds parted. The binding includes that, and no barrier to it was searched for. The layer is crowded, in that its weakest molecule gains up to 0.5 eV less than a lone one in r²SCAN+rVV10. Any one molecule's loss can relieve that, so a fast loss may only thin the layer. ", "r²SCAN+rVV10": 0.38, "rev-vdW-DF2": 0.44, "optB88-vdW": 0.41, "HSE06-D3(BJ)": 0.48, "ωB97M-V": 0.42}], "agreement": {"margin": 0.03, "all methods": {"on_each_member's_sign": {"agree": 2, "disagree": 0}, "on_each_pair's_order": {"agree": 1, "disagree": 0}}, "rev-vdW-DF2 against r²SCAN+rVV10": {"on_each_member's_sign": {"agree": 2, "disagree": 0}, "on_each_pair's_order": {"agree": 1, "disagree": 0}, "mean_difference": 0.045, "mean_absolute_difference_as_percent_of_the_mean_size": 5.6, "mean_absolute_difference_in_changes_between_members_as_percent_of_their_mean_size": 3.6}, "optB88-vdW against r²SCAN+rVV10": {"on_each_member's_sign": {"agree": 2, "disagree": 0}, "on_each_pair's_order": {"agree": 1, "disagree": 0}, "mean_difference": 0.065, "mean_absolute_difference_as_percent_of_the_mean_size": 8.1, "mean_absolute_difference_in_changes_between_members_as_percent_of_their_mean_size": 8.3}, "HSE06-D3(BJ) against r²SCAN+rVV10": {"on_each_member's_sign": {"agree": 2, "disagree": 0}, "on_each_pair's_order": {"agree": 1, "disagree": 0}, "mean_difference": 0.09, "mean_absolute_difference_as_percent_of_the_mean_size": 11.3, "mean_absolute_difference_in_changes_between_members_as_percent_of_their_mean_size": 2.4}, "ωB97M-V against r²SCAN+rVV10": {"on_each_member's_sign": {"agree": 2, "disagree": 0}, "on_each_pair's_order": {"agree": 1, "disagree": 0}, "mean_difference": 0.115, "mean_absolute_difference_as_percent_of_the_mean_size": 14.4, "mean_absolute_difference_in_changes_between_members_as_percent_of_their_mean_size": 17.9}}}, {"quantity": "the fastest reaction's effective free-energy barrier G at 250 °C and 10 Pa, in eV, such that its rate for a site is (kT/h) exp(−G/kT)", "methods_and_checks": ["Each member is the first loss from one small, full layer, of a molecule from its better-held half (or of the nearest pairs, for a disulfide). A molecule's going back as it came is left out of the losses by heat. Which sorts were searched depends on what lies near those molecules, such as a proton of the face's, so a difference between members may be their packings' doing. A lower path, or another reaction altogether, may exist. Plane-wave PAW DFT on slabs in the DFT code. Learned potentials proposed the structures, r²SCAN+rVV10 converged them, and any other method is a single point on those. Energies have no zero-point terms. The fastest of the searched reactions is taken for each member, by transition-state theory at 250 °C and 10 Pa, so its sort can change along the series. No rate can exceed the gas's collisions with a site. A star marks what is bound to the surface, and an amorphous face is one small patch, whose sites may not be typical. A product can fall back until its by-product leaves, or until a further step uses it up, which is assumed to take a second. An H atom that splits off an arriving molecule on a metal is assumed not to return. This method's transition states missed our check against measurements: r²SCAN+rVV10 put 18 of 19, mostly of small molecules on silicon and metals, lower against the gas than experiments do, and was off by 0.38 eV on average (76% of their mean size, or 3.7 decades in a rate at 250 °C), and rev-vdW-DF2 by 0.30 eV (59%). A second check judged r²SCAN+rVV10's mean errors by pass marks that we fixed beforehand. Its measurements are mostly of small molecules, and its desorptions mostly of weakly bound ones, near 200 K. The 55 free-energy barriers to desorption from metals were 22% off, mostly too high, which passes, but is no better than guessing one value for all (rev-vdW-DF2 was 30% off, mostly too low, and misses). Without Au and Ag r²SCAN+rVV10's error is 32%, which would miss. The 31 on bare oxides and graphite were 18% off, which passes (rev-vdW-DF2 was 29% off, and misses). The 20 prefactors of desorption were 1.5 decades off, mostly too high, which only just passes, but is no better than guessing one value for all. The 16 free-energy barriers to a first reaction on metals were 26% off, mostly too low, which misses (rev-vdW-DF2 was 26% off, mostly too low, and misses). The 14 free-energy barriers to a layer's decomposition on metals were 51% off, mostly too high, which misses, and is no better than guessing one value for all (rev-vdW-DF2 was 50% off, and misses). The worst was four times too high, in a perfect layer that left its fragments no free site, and 3 more layers gave no value. The 10 chances that a precursor reacts at a collision were 4.2 decades off, too high in 8, which misses, and is no better than guessing one value for all (rev-vdW-DF2 was 4.0 decades off, too high in 8, and misses). About half of those references are our estimates from the dose that saturates a face, whereas the calculation is for its best site. The 12 chances that H₂ or CH₄ reacts at a collision with a metal were 1.6 decades off, too high in 12, which passes (rev-vdW-DF2 was 1.0 decades off, too high in 10, and passes). The 43 full layers' densities were 27% off, which misses. On metals the outcome was right for 42 of 43 molecules that react on heating, and 18 of 27 that leave whole, which misses. Another 5 of its slowest cases hadn't ended. No rate was checked for a precursor of Mo, Ru or Hf, on a native oxide, or for any precursor on a layer. These are calculated steps on ideal slabs, and no forecast of whether or where a film grows, even where the methods agree. A rule that we built on such steps called 22 of 50 published cases of selective deposition rightly (44%), where always saying “no selectivity” gets 25."], "members": [{"member": "H₂ [hydrogen]", "note": "C₂H₃O₂* + H₂ → AcOH + H*. In r²SCAN+rVV10 its products lie 0.62 eV above that top, which can matter more to its rate. In r²SCAN+rVV10 that rate is 10^-10.4 s⁻¹. The face has rearranged under the bound molecule, in that 1 of its Ta–O bonds parted. The binding includes that, and no barrier to it was searched for. The layer is crowded, in that its weakest molecule gains up to 0.5 eV less than a lone one in r²SCAN+rVV10. Any one molecule's loss can relieve that, so a fast loss may only thin the layer.", "r²SCAN+rVV10": 2.44, "rev-vdW-DF2": 2.39, "optB88-vdW": 2.53, "HSE06-D3(BJ)": 2.27, "ωB97M-V": 2.5}, {"member": "H₂O [water]", "note": "C₂H₃O₂* + H₂O → AcOH + OH*. Bonds changed as its surface was relaxed, so that may differ from its description. In r²SCAN+rVV10 its products lie 0.89 eV above that top, which can matter more to its rate. In r²SCAN+rVV10 that rate is 10^4.4 s⁻¹. The face has rearranged under the bound molecule, in that 2 of its Ta–O bonds parted. The binding includes that, and no barrier to it was searched for. The layer is crowded, in that its weakest molecule gains up to 0.5 eV less than a lone one in r²SCAN+rVV10. Any one molecule's loss can relieve that, so a fast loss may only thin the layer. ", "r²SCAN+rVV10": 0.89, "rev-vdW-DF2": 0.87, "optB88-vdW": 0.89, "HSE06-D3(BJ)": 0.87, "ωB97M-V": 0.92}], "agreement": {"margin": 0.05, "all methods": {"on_each_member's_sign": {"agree": 2, "disagree": 0}, "on_each_pair's_order": {"agree": 1, "disagree": 0}}, "rev-vdW-DF2 against r²SCAN+rVV10": {"on_each_member's_sign": {"agree": 2, "disagree": 0}, "on_each_pair's_order": {"agree": 1, "disagree": 0}, "mean_difference": -0.035, "mean_absolute_difference_as_percent_of_the_mean_size": 2.1, "mean_absolute_difference_in_changes_between_members_as_percent_of_their_mean_size": 1.9}, "optB88-vdW against r²SCAN+rVV10": {"on_each_member's_sign": {"agree": 2, "disagree": 0}, "on_each_pair's_order": {"agree": 1, "disagree": 0}, "mean_difference": 0.045, "mean_absolute_difference_as_percent_of_the_mean_size": 2.7, "mean_absolute_difference_in_changes_between_members_as_percent_of_their_mean_size": 5.8}, "HSE06-D3(BJ) against r²SCAN+rVV10": {"on_each_member's_sign": {"agree": 2, "disagree": 0}, "on_each_pair's_order": {"agree": 1, "disagree": 0}, "mean_difference": -0.095, "mean_absolute_difference_as_percent_of_the_mean_size": 5.7, "mean_absolute_difference_in_changes_between_members_as_percent_of_their_mean_size": 9.7}, "ωB97M-V against r²SCAN+rVV10": {"on_each_member's_sign": {"agree": 2, "disagree": 0}, "on_each_pair's_order": {"agree": 1, "disagree": 0}, "mean_difference": 0.045, "mean_absolute_difference_as_percent_of_the_mean_size": 2.7, "mean_absolute_difference_in_changes_between_members_as_percent_of_their_mean_size": 1.9}}}]}